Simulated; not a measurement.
{"material": "amorphous Si₆₂B₂₈Ca₁₀ oxynitride with 58% N", "nominal_atomic_percent": {"B": 11.84, "Ca": 4.23, "N": 33.47, "O": 24.24, "Si": 26.22}, "how_its_cells_were_made": "The learned potential PET-MAD-S 1.6 cooled 6 melts of about 102 atoms (starting temperature 3600 to 4400 K) at 99 to 120 K/ps, with its pressure corrected to DFT's, to 45% of their starting temperature, and then to 300 K in a few ps. VASP, in r²SCAN+rVV10 without spin, then relaxed each glass's atoms and volume at 0 K. Springs kept the hot anions from pairing. So fast a quench leaves more disorder than a real glass has, and the composition may really crystallise or unmix.", "caution": "Some of these results are doubtful; see the notes after them.", "cell": "Number 4 of 6. One cell's values scatter about the glass's.", "atoms_in_the_cell": {"B": 12, "Ca": 4, "N": 34, "O": 25, "Si": 27}, "structure": {"method": "A learned potential's quench, last relaxed in r²SCAN+rVV10 by our DFT code.", "cubic_cell_side_angstrom": 10.889, "positions_angstrom": {"B": [[1.34, 1.36, 4.81], [2.35, 5.06, 10.18], [5.35, 6.14, 6.95], [0.42, 4.7, 1.12], [3.47, 5.96, 3.0], [4.2, 1.01, 7.26], [8.03, 8.95, 1.58], [3.84, 8.13, 7.3], [9.73, 8.77, 3.73], [7.63, 3.9, 4.48], [10.44, 0.89, 0.69], [1.37, 7.48, 3.8]], "Ca": [[0.03, 3.8, 4.65], [1.9, 2.35, 7.94], [10.11, 7.53, 9.43], [3.57, 9.85, 1.4]], "N": [[9.38, 1.46, 10.8], [6.88, 9.65, 6.69], [8.16, 5.84, 10.0], [0.31, 8.45, 3.37], [9.03, 0.28, 5.87], [2.34, 10.04, 10.24], [6.27, 6.57, 7.98], [6.88, 9.8, 1.41], [5.75, 7.08, 10.65], [1.47, 5.39, 0.4], [9.14, 9.11, 2.45], [6.48, 3.85, 8.84], [9.19, 2.31, 7.75], [2.16, 6.74, 2.79], [0.83, 6.93, 7.83], [0.96, 1.72, 3.6], [4.54, 5.86, 2.02], [10.71, 10.32, 0.66], [4.38, 8.52, 8.56], [0.19, 4.15, 6.99], [6.57, 4.62, 3.96], [6.64, 0.07, 4.22], [4.24, 2.4, 7.51], [8.61, 3.19, 5.04], [4.88, 2.55, 4.35], [8.97, 8.88, 4.92], [3.14, 7.71, 0.5], [3.76, 5.3, 4.27], [5.36, 4.72, 6.45], [0.92, 1.51, 0.74], [4.94, 0.7, 2.23], [4.28, 7.01, 6.5], [6.98, 9.1, 9.43], [1.72, 7.17, 5.16]], "O": [[8.57, 5.08, 7.53], [4.59, 0.41, 6.09], [3.06, 2.65, 2.11], [7.66, 1.41, 2.07], [8.52, 0.08, 8.73], [7.88, 3.45, 0.39], [9.98, 4.99, 0.98], [8.24, 7.9, 0.69], [7.16, 5.69, 1.62], [0.44, 9.35, 6.27], [3.69, 5.34, 10.24], [6.78, 1.85, 6.27], [3.54, 0.26, 8.21], [2.51, 5.02, 6.6], [1.84, 4.53, 9.02], [5.52, 3.39, 1.84], [6.78, 0.95, 10.53], [0.37, 7.76, 0.77], [0.31, 0.76, 9.09], [0.7, 3.82, 2.17], [1.53, 1.26, 6.05], [9.97, 4.01, 9.5], [2.7, 8.81, 6.98], [4.84, 10.22, 10.46], [9.28, 8.9, 7.71]], "Si": [[8.98, 4.49, 10.69], [4.57, 2.27, 2.61], [7.27, 6.65, 0.32], [3.68, 9.94, 9.27], [8.45, 1.85, 6.24], [9.57, 1.22, 9.06], [9.69, 3.94, 7.86], [4.28, 6.51, 0.4], [7.84, 1.84, 0.51], [1.1, 0.12, 10.49], [7.28, 5.27, 8.55], [3.08, 6.15, 5.59], [5.04, 4.23, 4.84], [9.77, 9.62, 6.26], [7.79, 9.68, 8.04], [5.68, 1.2, 5.18], [6.53, 0.27, 2.51], [1.47, 2.34, 2.12], [6.45, 10.24, 10.64], [5.44, 3.48, 7.67], [5.96, 4.87, 2.32], [1.32, 8.03, 6.63], [5.83, 7.83, 9.09], [10.68, 8.97, 1.73], [7.66, 10.08, 5.3], [1.81, 6.96, 1.1], [1.25, 5.3, 7.62]]}}, "density": {"method": "The volume that VASP's r²SCAN+rVV10 gave after the learned potential's quench.", "known_error": "It was 4% from the measured density (root mean square) in 45 oxide glasses and dense films.", "g_per_cm3": 2.48}, "thermal_conductivity": {"method": "Calculated by the harmonic theory of Allen and Feldman, in r²SCAN+rVV10 without spin, by our plane-wave PAW DFT code. That relaxed the cell's atoms again at its volume, to 0.003 eV/Å, and found its force constants by perturbation theory, at 500 eV and Γ. They were interpolated to 4×4×4 wavevectors, with the long-ranged forces of the Born charges. A mode's diffusivity sums its couplings to the others by the heat flux, and we gave that sum's delta function a Gaussian's standard deviation of 1.7 meV, which is four spacings of the lower half of the modes. The modes have Bose–Einstein statistics, and the structure is frozen at every temperature. Anharmonicity, the long free paths of sound waves, any electrons' heat and a film's interfaces are left out.", "known_error": "It usually reads low, and it failed its check on films. For about 55 bulk oxide glasses at room temperature, it gave a median 0.8 of the measured value, and 0.65 to 1.1 for eight in ten. About a quarter of those were measured as diffusivities, which we multiplied by our own heat capacities. For 19 oxide and nitride films the median was 0.8 too, but that range was 0.5 to 1.6, and it predicted the changes between one laboratory's films no better than assuming none. In–Zn and In–Ga–Zn oxides read 0.45 to 0.75, and no oxide of Hf or Zr could be checked. Other temperatures are nearly unchecked, and the cold values can be much lower still, as Si₃N₄'s was at 100 K.", "at_300_k_w_per_m_k": 0.933, "along_x_y_and_z_at_300_k_w_per_m_k": [0.971, 0.871, 0.956], "by_temperature_w_per_m_k": {"100 K": 0.399, "150 K": 0.591, "200 K": 0.737, "250 K": 0.848, "300 K": 0.933, "400 K": 1.05, "500 K": 1.13, "600 K": 1.18}}, "dielectric_response": {"method": "Perturbation theory in r²SCAN+rVV10 by our DFT code, on a shifted 2×2×2 mesh, with the ions' part from the harmonic modes at Γ. One soft mode can dominate that part in a cell.", "known_error": "These weren't themselves checked against measurements. In 356 oxide cells both constants were a median 2% above those of a method in VASP, whose static constant erred by about 25% against measured oxides. That one was 1.6 to 1.8 times too high for five of nine films with much La or Zr, and only 0.4 to 0.6 of the four highest measured constants, those of Nb₂O₅, SrTa₂O₆, LaLuO₃ and a bismuth borate.", "electronic_dielectric_constant": 3.08, "static_dielectric_constant": 6.6, "mean_born_charges_e": {"B": 2.04, "Ca": 2.45, "N": -2.16, "O": -1.85, "Si": 3.16}}, "notes_on_the_results": {"caution": ["In this cell, as last relaxed in r²SCAN+rVV10 by our DFT code, boron has only two neighbours within 2 Å at 2 of 12 sites. The learned potential's fast quench often leaves such atoms, which a real glass needn't have. In r²SCAN+rVV10, cells with them typically have a harmonic mode at 1,800 to 2,100 cm⁻¹, which cells without them lack."]}, "run_times": ["r²SCAN+rVV10 relaxation, perturbation theory with a field and Allen–Feldman sums in our DFT code (102 atoms): 454 s on 16 vCPUs (Intel Xeon)."]}